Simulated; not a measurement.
{"material": "amorphous Fe₅₆Co₂₄B₂₀", "nominal_atomic_percent": {"B": 20.0, "Co": 24.0, "Fe": 56.0}, "how_its_cells_were_made": "The learned potential PET-OMat-S 1.0 cooled 4 melts of about 100 atoms (starting temperature 2500 to 2800 K) at 68 to 78 K/ps, with its pressure corrected to DFT's, to 45% of their starting temperature, and then to 300 K in a few ps. VASP, in r²SCAN at one k-point, with collinear spin from a ferromagnetic start, then relaxed each glass's atoms and volume at 0 K. So fast a quench leaves more disorder than a real glass has, and the composition may really crystallise or unmix.", "cell": "Number 1 of 4. One cell's values scatter about the glass's.", "atoms_in_the_cell": {"B": 20, "Co": 24, "Fe": 56}, "structure": {"method": "A learned potential's quench, relaxed in r²SCAN by VASP.", "cubic_cell_side_angstrom": 10.114, "positions_angstrom": {"B": [[5.45, 1.51, 6.99], [7.25, 8.18, 0.17], [2.1, 9.57, 0.34], [7.89, 4.24, 5.92], [5.77, 10.03, 2.27], [6.93, 8.21, 6.96], [2.55, 2.55, 5.87], [0.54, 4.0, 9.14], [8.01, 5.12, 0.19], [9.63, 0.58, 1.56], [4.86, 4.0, 8.72], [1.47, 3.15, 2.73], [9.62, 9.08, 5.27], [2.2, 6.21, 9.48], [0.25, 7.17, 1.76], [6.88, 0.01, 3.82], [9.73, 8.5, 8.52], [1.33, 7.05, 3.16], [3.43, 9.79, 4.12], [0.88, 1.2, 7.88]], "Co": [[3.0, 7.13, 7.63], [5.21, 8.91, 3.94], [5.82, 7.49, 8.61], [4.17, 5.74, 9.91], [2.26, 5.07, 3.51], [8.99, 2.59, 6.33], [7.64, 1.53, 2.59], [3.32, 8.75, 5.88], [2.37, 4.71, 6.15], [6.7, 3.47, 7.39], [7.38, 1.18, 7.67], [0.97, 3.18, 7.23], [7.54, 3.03, 9.89], [5.95, 3.47, 3.08], [8.52, 3.35, 4.1], [6.17, 9.98, 5.9], [9.12, 8.7, 0.7], [3.72, 3.05, 10.04], [9.68, 7.4, 3.95], [4.58, 7.71, 1.72], [8.46, 0.7, 5.04], [5.05, 1.23, 3.6], [5.57, 1.64, 1.23], [1.84, 4.17, 0.97]], "Fe": [[8.88, 4.58, 8.05], [9.08, 7.42, 6.67], [10.07, 1.63, 3.38], [7.9, 4.28, 2.05], [1.4, 9.18, 4.28], [7.54, 8.25, 4.88], [5.93, 4.65, 5.13], [6.56, 2.21, 5.2], [0.22, 0.22, 9.69], [8.44, 6.85, 9.16], [1.51, 6.72, 5.27], [7.98, 5.79, 4.28], [1.06, 8.48, 6.76], [5.92, 6.62, 3.48], [3.82, 3.37, 4.4], [9.44, 0.0, 7.17], [6.27, 6.44, 0.82], [5.71, 4.02, 0.77], [1.03, 9.09, 1.98], [4.25, 5.23, 2.35], [3.23, 7.66, 3.57], [1.07, 0.93, 5.84], [3.59, 8.19, 9.77], [9.81, 5.12, 5.71], [2.19, 9.73, 8.32], [9.72, 2.79, 1.06], [3.59, 2.71, 2.14], [3.66, 0.68, 9.97], [7.79, 0.66, 0.32], [5.54, 1.92, 9.01], [1.04, 7.83, 9.78], [0.96, 3.31, 4.76], [2.67, 4.47, 8.47], [5.67, 9.47, 0.18], [4.8, 9.59, 7.86], [2.37, 1.41, 3.86], [1.61, 1.35, 1.45], [4.44, 3.34, 6.66], [3.12, 1.69, 7.74], [7.01, 8.53, 2.2], [3.99, 1.0, 5.66], [3.52, 9.86, 2.06], [6.56, 5.19, 8.92], [1.58, 2.29, 9.45], [0.77, 6.03, 7.85], [5.31, 7.51, 6.0], [8.39, 6.64, 1.76], [3.95, 5.9, 5.02], [8.94, 9.48, 3.15], [7.18, 6.06, 6.75], [2.32, 6.59, 1.4], [4.76, 5.57, 7.39], [0.03, 5.58, 0.3], [0.06, 5.0, 2.84], [7.72, 9.16, 8.51], [9.31, 2.2, 8.69]]}}, "density": {"method": "The volume that VASP's r²SCAN gave after the learned potential's quench.", "known_error": "Against 31 measured amorphous metals it was 3% high on average, and its root-mean-square error in a change was 9%.", "g_per_cm3": 7.64}}